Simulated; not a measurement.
{"formula": "Ca3AsN", "space_group": "Pm-3m", "property": "infrared spectrum", "method": {"name": "r²SCAN, from the harmonic vibrations at Γ and the Born charges", "program": "dft", "known_error": "In our tests of r²SCAN on 200 measured infrared and Raman lines of 41 crystals, half of the frequencies were within 1.6% and nine in ten within 7%, soft ones worst, but no intensity was compared with a measurement."}, "notes": ["By symmetry, the optical modes are 3T1u, seen in infrared spectra alone; and T2u, seen in neither.", "Only a few kinds of bond are examined in naming a mode's motion, so it may also stretch others.", "The lines are at their harmonic, transverse frequencies. Stability away from Γ wasn't calculated. Intensities are areas, averaged over directions and for a mole of the formula as it's written. A relative one has the largest as 100, and is null where symmetry forbids the line. Only the main shares of the kinetic energy are given.", "The remaining notes are on the crystal's structure and ground state.", "A real form can lie above another if it is made at high pressure or temperature. DFT can also misrank two forms, as r²SCAN puts rutile above anatase, and hcp Co above bcc."], "structure": {"cell": {"a": 4.738}, "sites": [["Ca", "3c", 0, 0.5, 0.5], ["As", "1a", 0, 0, 0], ["N", "1b", 0.5, 0.5, 0.5]], "relaxed_in": "r²SCAN", "starting_structure": "a calculated one from the Materials Project"}, "values": {"infrared_active_lines": 3, "strongest_line_cm-1": 368, "its_intensity_km_per_mol": 3799, "total_intensity_km_per_mol": 5252, "highest_polar_longitudinal_frequency_cm-1": 475, "lines": [{"frequency_cm-1": 98, "symmetry": "T1u", "relative_intensity": 30, "raman_active": false, "kinetic_energy": "As 62%, Ca 37%"}, {"frequency_cm-1": 121, "symmetry": "T2u", "relative_intensity": null, "raman_active": false, "kinetic_energy": "Ca 100%"}, {"frequency_cm-1": 265, "symmetry": "T1u", "relative_intensity": 9, "raman_active": false, "kinetic_energy": "Ca 87%"}, {"frequency_cm-1": 368, "symmetry": "T1u", "relative_intensity": 100, "raman_active": false, "kinetic_energy": "N 82%, Ca 18%", "motion": "stretches Ca–N"}]}, "ground_state": {"method": "r²SCAN", "program": "dft", "energy_above_hull_meV_per_atom": 6, "magnetic_order": "none"}, "notes_on_the_results": {"notes": ["The Born charges, as means over directions and each element's atoms, are 2.44 for Ca, −3.18 for As and −4.13 for N. A flat surface's strongest phonon polariton, at which the permittivity is −1, lies at 463 cm⁻¹.", "The remaining notes are on the crystal's structure and ground state.", "The crystal lies 6 meV per atom above another structure of this formula, a measured one (COD 1005009) in space group Pnma.", "At its size, the gap in r²SCAN is typically 20 to 40% too narrow, by our tests, and can be under half the real one."]}, "run_times": {"this_property": ["r²SCAN DFPT Γ-point phonons, permittivity and Born charges with their ground state (5 atoms, 256 k-points, further k-points of its own for the field's response): 37 s on 4 vCPUs (AMD EPYC)."]}}